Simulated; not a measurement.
{"formula": "Hf2AuAl2", "space_group": "C2/m", "property": "Mössbauer parameters", "of": {"nucleus": "197Au"}, "method": {"name": "r²SCAN", "program": "dft", "known_error": "Those of linear gold(I) were 11 to 38% too small, and those of square-planar gold(III) up to 1.9 mm/s off, most of all where the measured one is near zero."}, "notes": ["Spin–orbit coupling is left out, which can move the gradients at and beside Hf and Au. In our tests it moved some heavy elements' by next to nothing, and Bi's in Bi₂Se₃ by over half.", "The line was fitted to shifts from −1.47 to +2.45 mm/s, so one outside that range may be further off."], "structure": {"cell": {"a": 10.151, "b": 4.198, "c": 9.739, "beta": 116.4}, "sites": [["Hf", "4i", 0.0068, 0, 0.1834], ["Hf", "4i", 0.1775, 0, 0.5946], ["Au", "4i", 0.2829, 0, 0.1629], ["Al", "4i", 0.359, 0, 0.9384], ["Al", "4i", 0.4659, 0, 0.6132]], "relaxed_in": "r²SCAN", "starting_structure": "a calculated one from the Alexandria database"}, "values": {"sites": {"Au": {"isomer_shift_mm_per_s": null, "quadrupole_splitting_mm_per_s": 1.85, "Vzz_1e21_V_per_m2": 17.4, "asymmetry": 0.18, "Vzz_axis": "at 73° to its shortest bond (to Al)"}}}, "ground_state": {"method": "r²SCAN", "program": "dft", "energy_above_hull_meV_per_atom": 53, "magnetic_order": "none"}, "notes_on_the_results": {"notes": ["The parameters are for atoms at rest. Velocities are for the γ ray of 77.3 keV. The splitting has the sign of eQVzz, for the ground level's tabulated quadrupole moment Q of +547 mb (Stone, IAEA, INDC(NDS)-0833, 2021).", "At Au the isomer shift comes out as +5.16 mm/s.", "By Löwdin's projections in the DFT code, Au's d orbitals hold 9.48 electrons, and dxy + dx²−y² − (dxz + dyz)/2 − dz² is −0.03, with z along the axis of Vzz. These counts move charge from anions to cations, so they compare only between sites with like neighbours, and to about 0.03 electron. A positive imbalance makes Vzz more positive, but uneven p orbitals, which aren't counted, often outweigh it.", "The isomer shift is against a source in Pt, from the density at the nucleus by a straight line that is fitted to the measured shifts of 12 sites. It misses those by nearly a fifth of their range, so the shift isn't given as a value.", "The remaining notes are on the crystal's structure and ground state.", "Another structure of this formula, one from Alexandria in space group P4/mbm, lies 39 meV per atom below the crystal."]}, "run_times": {"this_property": ["r²SCAN single point with electric field gradients (10 atoms, 2,304 k-points): 96 s on 16 vCPUs (Intel Xeon).", "r²SCAN single point with electric field gradients on a coarser k-mesh as a check (10 atoms, 1,024 k-points): 2.9 min on 4 vCPUs (Intel Xeon).", "r²SCAN single point (10 atoms, 540 k-points): 19 s on 16 vCPUs (Intel Xeon).", "Together these used 42 vCPU-minutes."]}}